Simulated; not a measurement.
{"formula": "BaCuSeF", "space_group": "P4/nmm", "property": "relaxed structure and ground state", "method": {"name": "SCAN", "program": "VASP 6.6.1", "in_general": "The crystal is relaxed with density functional theory in VASP, a plane-wave PAW code, using SCAN, a meta-GGA functional, with spin. DFT starts from a learned potential's guess (PET-MAD or PET-OMat) where that lies near the starting structure, and from the starting structure too where the guess goes far. A few collinear magnetic orders are tried wherever a moment survives, and the relaxation keeps the starting symmetry unless such an order lowers it. All this is at 0 K, for perfectly ordered crystals, without zero-point energy, spin–orbit coupling, a Hubbard U or long-range dispersion forces. VASP gives the energies, forces and stresses, and our own optimiser moves the atoms and the cell, with the stress corrected for the finite cutoff."}, "values": {"volume_Å3_per_atom": 20.28, "density_g_per_cm3": 6.12, "formation_energy_eV_per_atom": -2.238, "band_gap_eV": 1.67, "least_direct_gap_eV": 1.67, "magnetic_order": "none"}, "structure": {"origin_choice": 2, "cell": {"a": 4.21, "c": 9.152}, "sites": [["Ba", "2c", 0.25, 0.25, 0.3286], ["Cu", "2a", 0.75, 0.25, 0], ["Se", "2c", 0.25, 0.25, 0.849], ["F", "2b", 0.75, 0.25, 0.5]], "relaxed_in": "SCAN", "starting_structure": "a calculated one from the Materials Project", "before_relaxation": {"space_group": "P4/nmm", "origin_choice": 2, "cell": {"a": 4.264, "c": 9.247}, "sites": [["Ba", "2c", 0.25, 0.25, 0.3276], ["Cu", "2a", 0.75, 0.25, 0], ["Se", "2c", 0.25, 0.25, 0.8488], ["F", "2b", 0.75, 0.25, 0.5]]}}, "notes_on_the_results": {"notes": ["Relaxed BaCuSeF: space group P4/nmm, 8 atoms in the primitive cell, 20.28 Å³ per atom, 6.12 g/cm³", "Neighbours: Ba has 4 F at 2.63 Å and 4 Se at 3.39 Å [BaF₄Se₄ square antiprism]. Cu has 4 Se at 2.52 Å and 4 Cu at 2.98 Å [CuSe₄ tetrahedron]. Se has 4 Cu at 2.52 Å and 4 Ba at 3.39 Å. F has 4 Ba at 2.63 Å. The shortest Ba–Cu distance is 3.67 Å.", "Formation energy: −2.238 eV per atom, from bcc Ba (space group Im-3m), fcc Cu (space group Fm-3m), trigonal Se (space group P3_121) and F₂ molecules.", "Magnetism: no moments survive from a start with parallel spins.", "Band gap (SCAN): 1.67 eV, direct, at Γ."]}, "run_times": {"this_calculation": ["VASP, SCAN single point, 2 runs (8 atoms): 3.0 min (128 k-points) and 3.6 min (32 k-points, spin-polarised, light settings) on 4 vCPUs (AMD EPYC).", "The learned potential PET-OMat, finite-difference Hessian to precondition DFT's relaxation (8 atoms): 9 s on 4 vCPUs (AMD EPYC).", "VASP, SCAN relaxation (8 atoms, 32 k-points, 3 steps): 4.5 min on 16 vCPUs (Intel Xeon).", "VASP, SCAN single point with band energies (8 atoms, 64 k-points, bands at 61 k-points): 7.1 min on 4 vCPUs (AMD EPYC).", "Together these used 2.1 vCPU-hours."]}}